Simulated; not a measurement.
{"formula": "Dy(OH)2Cl", "space_group": "P2_1/m", "property": "refractive index and optical absorption", "method": {"name": "r²SCAN+rVV10 by independent particles, moved to HSE06's gap, without excitons, local fields, phonons or spin–orbit coupling", "program": "our DFT code"}, "notes": ["The 4f electrons of Dy are held in the core, so every transition from or to them is missing, and the real crystal can absorb light below these onsets.", "The onsets share the error of HSE06's gap. In our tests on 19 crystals other than halides to which it gave over 6 eV, HSE06 missed the measured gap, mostly an edge of absorption, by 0.65 eV on average, and was usually too narrow.", "The remaining notes are on the crystal's structure and ground state.", "Dy is calculated as trivalent, with its 4f electrons held in the core, so their moment and levels are left out. Its PAW file is pslibrary's, regenerated with an added f projector that was set by agreement with VASP.", "The gap in r²SCAN+rVV10 is usually too narrow, but the 4f levels that are left out, above all Pr's and Tb's, can really lie inside a wide gap, and make the real one narrower still."], "values": {"refractive_index_at_long_wavelengths": 1.81, "electronic_permittivity": 3.29, "refractive_index_at_589_nm": 1.84, "refractive_index_at_589_nm_by_polarisation": {"nearly perpendicular to the bc plane": 1.8, "along b": 1.85, "at 5° from c": 1.86}, "birefringence_at_long_wavelengths": 0.054, "birefringence_at_589_nm": 0.056, "abbe_number": 55, "onset_of_direct_absorption_at_1_per_μm_eV": 7.09, "onset_above_band_gap_eV": 0.83, "onset_of_direct_absorption_at_10_per_μm_eV": 7.41, "direct_absorption_at_589_nm_per_μm": 0, "efficiency_of_an_ideal_solar_cell_0.5_μm_thick_by_direct_absorption_percent": 0.0}, "structure": {"cell": {"a": 6.092, "b": 3.624, "c": 6.592, "beta": 108.52}, "sites": [["Dy", "2e", 0.2074, 0.25, 0.3814], ["O", "2e", 0.0564, 0.25, 0.6623], ["O", "2e", 0.603, 0.25, 0.4116], ["H", "2e", 0.1633, 0.25, 0.8067], ["H", "2e", 0.6213, 0.25, 0.2711], ["Cl", "2e", 0.7361, 0.25, 0.9328]], "relaxed_in": "r²SCAN+rVV10", "starting_structure": "a measured one from the Crystallography Open Database"}, "ground_state": {"method": "r²SCAN+rVV10", "program": "our DFT code", "energy_above_hull_meV_per_atom": 0, "magnetic_order_without_4f_moments": "none"}, "notes_on_the_results": {"notes": ["Every transition is moved up by 0.99 eV, which makes the least direct gap 6.26 eV, as in HSE06. That is also its band gap.", "The transition across r²SCAN+rVV10's least direct gap, at Γ, is forbidden or nearly so: its Kane energy 2|p|²/m is under 0.01 eV. The first transition at that point whose mean Kane energy is 1 eV or more lies 0.82 eV higher.", "Direct absorption that is under 1 per μm, but can still matter in a thick piece, begins at the least direct gap of 6.26 eV.", "Some polarisation reaches 1 per μm at 7.03 eV, and at 7.25 eV all of them do, a spread of 0.22 eV. The first polarisation lies at 36° from a and the last at 8° from c, 65° apart.", "Up to 13 eV, the mean ε₂, smoothed, has a peak of 5.9 at 9.4 eV."], "on_the_method": {"known_error": "We have no test with 4f electrons held in the core, and in our tests on 54 other crystals with direct gaps over 1.2 eV, it missed the refractive index measured below the gap by 3% on average."}}, "run_times": {"this_property": ["Our DFT code, HSE06 single point with band energies (12 atoms, 45 k-points, bands at 3 k-points): 29 s on 16 vCPUs (AMD EPYC).", "Our DFT code, r²SCAN+rVV10 single point with independent-particle optics, 2 runs (12 atoms, 120 k-points): 16 s (1 k-point for the optics, 32 empty bands) and 1.8 min (43 empty bands) on 4 vCPUs (AMD EPYC).", "Together these used 16 vCPU-minutes."]}}